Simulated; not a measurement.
{"material": "amorphous Hf₇₀Al₃₀ oxynitride with 50% N", "nominal_atomic_percent": {"Al": 12.1, "Hf": 28.23, "N": 29.84, "O": 29.84}, "how_its_cells_were_made": "The learned potential PET-MAD-S 1.6 cooled 6 melts of about 101 atoms (starting temperature 4300 to 4400 K) at 94 to 98 K/ps, with its pressure corrected to DFT's, to 45% of their starting temperature, and then to 300 K in a few ps. VASP, in r²SCAN+rVV10 without spin, then relaxed each glass's atoms and volume at 0 K. Springs kept the hot anions from pairing. So fast a quench leaves more disorder than a real glass has, and the composition may really crystallise or unmix.", "cell": "Number 3 of 6. One cell's values scatter about the glass's.", "atoms_in_the_cell": {"Al": 13, "Hf": 29, "N": 31, "O": 31}, "structure": {"method": "A learned potential's quench, last relaxed in r²SCAN+rVV10 by our DFT code.", "cubic_cell_side_angstrom": 10.879, "positions_angstrom": {"Al": [[4.61, 4.98, 9.29], [3.37, 1.55, 7.51], [2.53, 9.08, 3.2], [8.84, 3.25, 10.4], [10.7, 6.18, 3.48], [0.3, 9.04, 5.63], [2.24, 5.17, 2.89], [6.45, 10.44, 10.69], [6.57, 9.46, 5.16], [9.3, 8.67, 0.14], [1.1, 2.75, 5.67], [4.66, 3.07, 2.54], [2.71, 7.18, 8.84]], "Hf": [[7.69, 9.73, 8.22], [6.79, 7.46, 9.97], [5.82, 2.03, 9.6], [7.73, 4.47, 4.97], [2.05, 1.88, 2.92], [10.47, 7.35, 8.18], [5.03, 6.91, 3.72], [0.76, 0.36, 8.05], [9.37, 9.67, 3.01], [10.34, 5.87, 0.2], [1.14, 9.3, 0.15], [3.96, 7.61, 0.83], [10.23, 3.36, 2.23], [8.93, 1.99, 7.76], [8.39, 7.34, 5.0], [4.22, 9.91, 8.95], [2.15, 6.52, 6.02], [7.26, 5.63, 1.69], [3.9, 3.92, 5.71], [6.01, 1.59, 5.5], [4.52, 0.26, 2.01], [7.31, 1.95, 2.19], [0.78, 4.16, 8.46], [9.59, 1.31, 4.79], [3.59, 9.35, 5.94], [10.44, 1.07, 0.1], [5.34, 6.83, 6.95], [8.05, 5.11, 8.11], [2.48, 2.31, 10.51]], "N": [[5.37, 8.11, 5.33], [3.44, 7.86, 7.3], [0.84, 2.21, 1.23], [10.39, 10.31, 4.59], [10.23, 9.97, 1.1], [8.9, 4.6, 0.8], [3.6, 1.98, 1.39], [1.35, 6.3, 8.04], [0.47, 5.22, 1.98], [10.8, 7.91, 10.17], [1.32, 0.24, 10.06], [8.96, 2.09, 0.98], [3.2, 3.68, 3.53], [9.93, 5.34, 9.01], [6.22, 1.14, 0.6], [10.3, 2.51, 9.38], [2.75, 10.87, 3.09], [0.32, 2.57, 3.99], [7.87, 1.21, 6.06], [7.55, 3.13, 9.07], [10.74, 1.74, 6.63], [3.97, 5.94, 5.21], [5.74, 8.38, 8.53], [7.32, 6.05, 6.38], [5.54, 1.49, 3.37], [6.2, 0.1, 8.85], [2.91, 10.65, 7.41], [7.77, 9.3, 10.35], [5.88, 6.9, 0.91], [6.99, 6.09, 3.65], [2.0, 8.55, 4.93]], "O": [[2.84, 8.6, 9.96], [5.84, 3.63, 5.08], [4.31, 8.67, 2.77], [3.53, 6.21, 2.26], [8.72, 7.11, 0.8], [9.43, 5.47, 4.46], [1.65, 4.33, 6.35], [8.74, 3.82, 6.69], [7.82, 8.99, 6.34], [5.31, 10.61, 5.59], [1.38, 6.02, 4.21], [2.0, 2.34, 8.33], [1.66, 4.22, 10.18], [6.18, 3.84, 1.93], [7.58, 8.93, 3.81], [10.26, 7.51, 6.05], [9.89, 7.73, 3.39], [4.4, 3.45, 10.03], [8.5, 3.06, 3.61], [4.85, 9.68, 0.28], [3.7, 6.29, 10.03], [3.91, 1.07, 9.42], [8.38, 0.53, 3.19], [4.25, 5.03, 7.56], [0.41, 9.33, 7.43], [2.02, 8.37, 1.67], [6.28, 5.63, 9.08], [9.36, 0.04, 8.51], [2.78, 2.11, 5.78], [8.4, 7.41, 8.59], [4.94, 2.3, 7.15]]}}, "density": {"method": "The volume that VASP's r²SCAN+rVV10 gave after the learned potential's quench.", "known_error": "It was 4% from the measured density (root mean square) in 45 oxide glasses and dense films.", "g_per_cm3": 8.33}, "thermal_conductivity": {"method": "Calculated by the harmonic theory of Allen and Feldman, in r²SCAN+rVV10 without spin, by our plane-wave PAW DFT code. That relaxed the cell's atoms again at its volume, to 0.003 eV/Å, and found its force constants by perturbation theory, at 500 eV and Γ. They were interpolated to 4×4×4 wavevectors, with the long-ranged forces of the Born charges. A mode's diffusivity sums its couplings to the others by the heat flux, and we gave that sum's delta function a Gaussian's standard deviation of 1.2 meV, which is four spacings of the lower half of the modes. The modes have Bose–Einstein statistics, and the structure is frozen at every temperature. Anharmonicity, the long free paths of sound waves, any electrons' heat and a film's interfaces are left out.", "known_error": "It usually reads low, and it failed its check on films. For about 55 bulk oxide glasses at room temperature, it gave a median 0.8 of the measured value, and 0.65 to 1.1 for eight in ten. About a quarter of those were measured as diffusivities, which we multiplied by our own heat capacities. For 19 oxide and nitride films the median was 0.8 too, but that range was 0.5 to 1.6, and it predicted the changes between one laboratory's films no better than assuming none. In–Zn and In–Ga–Zn oxides read 0.45 to 0.75, and no oxide of Hf or Zr could be checked. Other temperatures are nearly unchecked, and the cold values can be much lower still, as Si₃N₄'s was at 100 K.", "at_300_k_w_per_m_k": 0.749, "along_x_y_and_z_at_300_k_w_per_m_k": [0.74, 0.793, 0.715], "by_temperature_w_per_m_k": {"100 K": 0.342, "150 K": 0.482, "200 K": 0.596, "250 K": 0.684, "300 K": 0.749, "400 K": 0.834, "500 K": 0.883, "600 K": 0.913}}, "dielectric_response": {"method": "Perturbation theory in r²SCAN+rVV10 by our DFT code, on a shifted 2×2×2 mesh, with the ions' part from the harmonic modes at Γ. One soft mode can dominate that part in a cell.", "known_error": "These weren't themselves checked against measurements. In 356 oxide cells both constants were a median 2% above those of a method in VASP, whose static constant erred by about 25% against measured oxides. That one was 1.6 to 1.8 times too high for five of nine films with much La or Zr, and only 0.4 to 0.6 of the four highest measured constants, those of Nb₂O₅, SrTa₂O₆, LaLuO₃ and a bismuth borate.", "electronic_dielectric_constant": 5.31, "static_dielectric_constant": 20.4, "mean_born_charges_e": {"Al": 2.8, "Hf": 4.74, "N": -3.09, "O": -2.52}}, "run_times": ["r²SCAN+rVV10 relaxation, perturbation theory with a field and Allen–Feldman sums in our DFT code (104 atoms): 863 s on 16 vCPUs (AMD EPYC)."]}